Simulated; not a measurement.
{"formula": "Ca3(PO4)2", "space_group": "R-3m", "property": "band gap under pressure", "method": {"name": "r²SCAN, from cells of slightly less and more volume with the shape and atoms relaxed, at 0 K", "program": "dft", "known_error": "In our tests of r²SCAN on nine mostly stiff crystals without moments, the gap's dE/d ln V was on average 1.0 eV from the measured one and its dE/dP 7 meV per GPa, though a soft crystal's error per GPa can be many times that."}, "notes": ["The remaining notes are on the crystal's structure and ground state.", "The measured crystal that matches it was made under high pressure, and may be only metastable at normal pressure.", "A real form can lie above another if it is made at high pressure or temperature. DFT can also misrank two forms, as r²SCAN puts rutile above anatase, and hcp Co above bcc.", "The gap in r²SCAN is typically 20 to 30% too narrow, by our tests."], "structure": {"cell": {"a": 5.245, "c": 18.638}, "sites": [["Ca", "3a", 0, 0, 0], ["Ca", "6c", 0, 0, 0.2032], ["P", "6c", 0, 0, 0.4051], ["O", "6c", 0, 0, 0.3233], ["O", "18h", 0.1602, 0.8398, 0.567]], "relaxed_in": "r²SCAN", "starting_structure": "a measured one from the Crystallography Open Database"}, "values": {"gap_slope_with_pressure_meV_per_GPa": 32.0, "gap_slope_with_log_volume_eV": -3.59, "least_direct_gap_slope_with_log_volume_eV": -3.59, "hydrostatic_bulk_modulus_GPa": 112}, "measured": ["The measured bulk modulus is 100.2 GPa, at 300 K, by x-ray diffraction under pressure, on a powder (Zhai et al., American Mineralogist, 2009).", "A bulk modulus that is fitted to volumes under pressure depends on how fast the fit lets it rise with pressure, and can be off by several per cent. At room temperature it also tends to lie below its value at 0 K."], "ground_state": {"method": "r²SCAN", "program": "dft", "energy_above_hull_meV_per_atom": 15, "band_gap_eV": 6.3, "magnetic_order": "none"}, "notes_on_the_results": {"notes": ["With 2% less and more volume (steps of 0.02 in ln V), and the shape and atoms relaxed, the pressure changes by +2.37 and −2.13 GPa, which is a bulk modulus of 112 GPa. Each 1% of volume changes a by 0.38% and c by 0.25%.", "The r²SCAN gap changes by +72 meV when squeezed and by −72 meV when stretched, so dE/d ln V is −3.59 eV and dE/dP is 32.0 meV per GPa.", "The gap stays direct, so the least direct gap has nearly the same slope.", "The remaining notes are on the crystal's structure and ground state.", "The crystal lies 15 meV per atom above another structure of this formula, one from the Materials Project in space group R3."]}, "run_times": {"this_property": ["r²SCAN relaxation in a fixed cell, 5 runs (13 atoms, 245 k-points): from 6 s (1 step) to 10 s (5 steps) on 16 vCPUs (AMD EPYC), summing to 39 s.", "r²SCAN single point with band energies, 3 runs (13 atoms, 108 k-points): from 9 s (bands at 40 k-points) to 9 s (bands at 41 k-points) on 4 vCPUs (AMD EPYC), summing to 27 s.", "Together these used 12 vCPU-minutes."]}}